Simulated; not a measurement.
{"formula": "Sc6Mg5Tl", "space_group": "Cmmm", "property": "relaxed structure and formation energy", "method": {"name": "r²SCAN", "program": "dft", "known_error": "On alloys and other crystals with few anions or none in our tests, it missed measured formation enthalpies by 0.05 eV per atom and volumes by 1.5% on average. Its competing phases and elements may have used any of our builds. Put on one zero, their energies agreed within 0.13 meV per atom in nine of ten, but about one magnetic run in fifty ended in another state."}, "notes": ["A learned potential took the relaxation's first steps, and DFT finished it. No distortion of lower symmetry was looked for, except any that an order of spins or orbitals brings, so the crystal may be unstable against one.", "The values with spin–orbit coupling rest on a further run, with no atom moved and the spins started along c. All the others leave it out.", "The hull is built from a list of measured and predicted phases of these elements, in the same method. Most of those were relaxed by a learned potential and then loosely by DFT, which in a few left the potential's cell as it was.", "In our tests the cohesive energies of 22 transition metals missed by 0.4 eV per atom on average, and a compound carries its elements' errors in proportion.", "Without spin–orbit coupling, which lowers free atoms of Tl, Pb, Bi and Po, the cohesive energy is too high.", "The states at the Fermi level are averaged over about 0.1 eV.", "A label such as Sc1 counts that element's sites, in the structure's order.", "The formation energy is relative to hcp Sc (ferromagnetic in r²SCAN, unlike the real metal; the moments lower that metal by about 40 meV per Sc atom), hcp Mg and hcp Tl.", "Our list of phases has no other structure of this formula, so none was compared."], "caution": "Some of these results are doubtful; see the notes after them.", "values": {"formation_energy_eV_per_atom": -0.117, "energy_above_hull_meV_per_atom": 4, "cohesive_energy_eV_per_atom": 3.02, "band_gap_eV": 0.0, "states_at_fermi_level_per_eV_per_atom": 0.79, "unenhanced_sommerfeld_coefficient_mJ_per_K2_per_mol_of_atoms": 1.87, "density_g_per_cm3": 3.58, "volume_Å3_per_atom": 23.01, "magnetic_order": "antiferromagnetic", "kind_of_order_is_decided_in_this_method": false, "net_moment_μB_per_formula_unit": 0.0, "formation_energy_with_spin_orbit_eV_per_atom": -0.126, "band_gap_with_spin_orbit_eV": 0.0, "states_at_fermi_level_with_spin_orbit_per_eV_per_atom": 0.79, "dimensions_of_bonding": 3, "is_polar": false, "nearest_neighbours_Å": {"Sc–Mg": 3.05, "Sc–Tl": 3.1}, "neighbours": {"Sc1": "6 Mg (4 at 3.10 and 2 at 3.17 Å), 2 Tl at 3.10 Å and 6 Sc (2 at 3.54 and 4 at 3.61 Å)", "Sc2": "7 Mg at 3.05 to 3.11 Å, 1 Tl at 3.12 Å and 6 Sc at 3.52 to 3.61 Å", "Mg1": "8 Sc at 3.10 Å, 2 Tl at 3.54 Å and 4 Mg at 3.60 Å", "Mg2": "8 Sc (4 at 3.09 and 4 at 3.10 Å) and 6 Mg (2 at 3.54, 2 at 3.60 and 2 at 3.61 Å)", "Mg3": "8 Sc (2 at 3.05, 4 at 3.11 and 2 at 3.17 Å), 4 Mg (2 at 3.51 and 2 at 3.54 Å) and 2 Tl at 3.66 Å", "Tl": "8 Sc (4 at 3.10 and 4 at 3.12 Å) and 6 Mg (2 at 3.54 and 4 at 3.66 Å)"}, "lowest_mixture_of_other_formulas": [{"formula": "ScMg", "space_group": "Pm-3m", "share_of_atoms": 0.583, "formation_energy_eV_per_atom": -0.039, "structure_is_from": "the Materials Project"}, {"formula": "Sc2Tl", "space_group": "P6_3/mmc", "share_of_atoms": 0.25, "formation_energy_eV_per_atom": -0.372, "structure_is_by_analogy": true}, {"formula": "ScMg3", "space_group": "P6_3/mmc", "share_of_atoms": 0.167, "formation_energy_eV_per_atom": -0.033, "structure_is_from": "the Materials Project"}], "energy_above_that_mixture_meV_per_atom": 4}, "structure": {"cell": {"a": 5.093, "b": 15.321, "c": 7.078}, "sites": [["Sc", "4k", 0, 0, 0.2499], ["Sc", "8n", 0, 0.3331, 0.2485], ["Mg", "2b", 0.5, 0, 0], ["Mg", "4i", 0, 0.1663, 0], ["Mg", "4j", 0, 0.1714, 0.5], ["Tl", "2c", 0.5, 0, 0.5]], "relaxed_in": "r²SCAN", "before_relaxation": {"source": "a calculated one from the Alexandria database", "space_group": "Cmmm", "cell": {"a": 5.073, "b": 15.279, "c": 7.132}, "sites": [["Sc", "4k", 0, 0, 0.247], ["Sc", "8n", 0, 0.3323, 0.2469], ["Mg", "2b", 0.5, 0, 0], ["Mg", "4i", 0, 0.166, 0], ["Mg", "4j", 0, 0.1709, 0.5], ["Tl", "2c", 0.5, 0, 0.5]]}}, "notes_on_the_results": {"notes": ["The relaxed crystal is itself among the listed phases, one from Alexandria.", "The magnetic order is undecided, since the lowest states are too close to rank with confidence. DFT often gives a metal weak moments that the real one lacks, so this one's may not be real."]}, "run_times": {"relaxation_and_ground_state": ["The learned potential PET-MAD, first guess at the structure, which DFT may not use (12 atoms): 14 s on 4 vCPUs (AMD EPYC).", "r²SCAN single point, 4 runs (12 atoms): from 10 s (144 k-points, light settings) to 52 s (144 k-points, spin-polarised, light settings) on 4 vCPUs (Intel Xeon), summing to 1.7 min.", "r²SCAN single point, 14 runs (spin-polarised): from 7 s (12 atoms, 160 k-points, light settings) to 1.9 min (24 atoms, 96 k-points, light settings) on 16 vCPUs, summing to 9.7 min.", "r²SCAN relaxation, 2 runs (spin-polarised, 4 steps): 18 s (12 atoms, 144 k-points) and 55 s (24 atoms, 160 k-points) on 16 vCPUs (Intel Xeon).", "r²SCAN single point with band energies (24 atoms, 160 k-points, bands at 110 k-points, spin-polarised): 98 s on 16 vCPUs (Intel Xeon).", "r²SCAN single point with density of states (24 atoms, 32 k-points, 256-point k-mesh for the density of states, spin-polarised): 54 s on 16 vCPUs (Intel Xeon).", "r²SCAN+SOC single point with density of states (24 atoms, 32 k-points, 256-point k-mesh for the density of states): 3.7 min on 16 vCPUs (Intel Xeon).", "Together these used 4.7 vCPU-hours."]}}